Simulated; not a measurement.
{"formula": "Rh4Ir", "space_group": "I4/m", "property": "optical response and colour of a metal", "method": {"name": "r²SCAN", "program": "dft", "known_error": "In our tests on 21 metals, its reflectance near 633 nm missed the measured one by 4 percentage points in the median, but by 19 to 28 in copper, TiN and AuAl₂, and in an earlier test by 38 in VN."}, "notes": ["The spectrum is that of independent particles, without local fields or spin–orbit coupling. The free electrons' damping isn't calculated, but taken as 0.1 eV. The transitions between bands are smeared by 0.1 eV, and their lifetimes, which would smooth peaks and dips, are left out.", "A reflectance is a flat surface's at normal incidence, and the colour is that of its mirror reflection in daylight. They and ε are means over polarisations. The film is free-standing and has that mean ε, and the sunlight is AM1.5G. The sphere is far smaller than the wavelength, and a value for a range is a mean over photon energy.", "The lowest plasmon is taken as the first energy at which ε₁ rises through zero with an ε₂ under 2, or under 5 if that zero is sharp. The strongest peak of energy loss can lie far higher. Over 8 eV ε₁ often grazes zero, so the plasmon can be many eV wide, and another zero could have counted. Its energy hasn't been tested against measurement."], "values": {"unscreened_plasma_energy_of_free_electrons_eV": 9.0, "least_unscreened_plasma_energy_over_polarisations_eV": 8.92, "polarisation_of_plasmon_and_onset": "none, as they are those of the mean ε", "lowest_plasmon_eV": 9.04, "interband_onset_eV": null, "reflectance_percent": {"450 nm": 77, "550 nm": 82, "633 nm": 81, "650 nm": 81}, "permittivity_at_633_nm": {"ε1": -36, "ε2": 36}, "interband_ε2": {"0.5 eV": 124, "0.75 eV": 69, "1 eV": 57, "1.25 eV": 54, "1.5 eV": 49, "2 eV": 34, "3 eV": 16, "5 eV": 3.9}, "plasmonic_quality_−ε1/ε2_at_633_nm": 1.0, "colour_CIELAB": {"L*": 92, "a*": -1, "b*": 3, "C*": 3}, "sunlight_absorbed_by_an_opaque_piece_percent": 17, "daylight_through_a_10_nm_film_percent": 9, "width_of_hyperbolic_range_eV": 0.0, "absorption_of_a_small_sphere_in_water_um2_per_um3": {"400 to 700 nm": 6.3, "700 to 1350 nm": 1.5}, "mean_interband_ε2_from_800_to_2500_nm": 64}, "structure": {"cell": {"a": 6.023, "c": 3.804}, "sites": [["Rh", "8h", 0.2006, 0.3986, 0], ["Ir", "2a", 0, 0, 0]], "relaxed_in": "r²SCAN", "starting_structure": "a calculated one from the Alexandria database"}, "ground_state": {"method": "r²SCAN", "program": "dft", "energy_above_hull_meV_per_atom": 0, "magnetic_order": "none"}, "notes_on_the_results": {"notes": ["The free electrons' plasma energy is 9.00 eV (8.9 across c and 9.1 along c). With the transitions between bands, the lowest plasmon lies at 9.04 eV, where the mean ε₁ rises through zero and ε₂, with the free electrons' part, is 1.6.", "The mean ε₂ of the transitions between bands is already over 1 at 0.3 eV, the lowest energy that is looked at, so no onset is given. A clear window, in which it stays under 1 just above the plasmon, is looked for only where the plasmon lies under 5 eV.", "The absorption of a small sphere of it in water has no strong, clear peak between 0.5 and 5 eV, but rises to 77 μm² per μm³ by 5 eV. The sphere's plasmon needs ε₁ near −3.5 and a small ε₂."]}, "run_times": {"this_property": ["r²SCAN single point with independent-particle optics (5 atoms, 864 k-points, 432-point k-mesh for the optics, 92 bands, k·p interpolation between the k-points): 93 s on 4 vCPUs (AMD EPYC)."]}}